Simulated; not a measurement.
{"formula": "CsY(SeO4)2", "space_group": "P-3", "property": "spin–orbit splittings at the band edges", "method": {"name": "r²SCAN with spin–orbit coupling", "program": "dft", "known_error": "In our tests on 11 semiconductors with no atom heavier than tellurium, r²SCAN's split-off energies were typically 5% under the measured ones (in Carrier and Wei, arXiv:cond-mat/0403409), while its gaps are usually too narrow, and its spin splittings have had only one test against measurement (Sakano et al., arXiv:1205.3005)."}, "notes": ["The bands, and so the gap, were made self-consistent with spin–orbit coupling, with no atom moved.", "The crystal has an inversion, which with time reversal keeps every level twofold, so no band's spins are split.", "The remaining notes are on the crystal's structure and ground state.", "The gap in r²SCAN is typically 20 to 30% too narrow, by our tests."], "values": {"r²SCAN_gap_without_the_coupling_eV": 5.01, "r²SCAN_gap_with_the_coupling_eV": 5.0, "valence_top_at": "Γ", "conduction_bottom_at": "Γ", "valence_spin_splitting_meV": 0, "valence_spin_splitting_coefficient_α_eV_Å": 0, "conduction_spin_splitting_meV": 0, "conduction_spin_splitting_coefficient_α_eV_Å": 0}, "structure": {"cell": {"a": 5.448, "c": 8.954}, "sites": [["Cs", "1a", 0, 0, 0], ["Y", "1b", 0, 0, 0.5], ["Se", "2d", "1/3", "2/3", 0.283], ["O", "2d", "1/3", "2/3", 0.1026], ["O", "6g", 0.0812, 0.3593, 0.3474]], "relaxed_in": "r²SCAN", "starting_structure": "a calculated one from the Alexandria database"}, "ground_state": {"method": "r²SCAN", "program": "dft", "energy_above_hull_meV_per_atom": 0, "magnetic_order": "none"}, "notes_on_the_results": {"notes": ["Without the coupling, neither edge is a threefold level that lies clear of the other bands, so no split-off energy is given."]}, "run_times": {"this_property": ["r²SCAN+SOC single point with band energies (12 atoms, 48 k-points, with a search for the band edges over many further k-points): 7 s on 16 vCPUs (AMD EPYC)."]}}